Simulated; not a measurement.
{"formula": "SrCuSn2", "space_group": "Cmcm", "property": "phonon-limited electrical resistivity", "method": {"name": "Harmonic phonons and their coupling to the electrons by linear response in r²SCAN, without spin–orbit coupling, and then the Boltzmann equation, whose result our own script scales to the converged plasma energy", "program": "dft", "known_error": "In our tests it gave 0.35 to 1.6 times the measured resistivities of 37 compounds, and typically 0.85 times."}, "notes": ["The mesh of phonons stands for a supercell 12 Å wide. The electrons' smearing of 0.4 eV, with which the phonons were calculated, can hide a weak charge-density wave. For the sums over the Fermi surface, the phonons and their coupling were interpolated onto a much denser mesh.", "The resistivity that is given without an axis is the inverse of the conductivity's mean over directions, the mean free path is a mean too, and the plasma energy a root mean square.", "In our tests on 20 superconductors, λ in r²SCAN was typically 1.5 times the value inferred from experiment."], "caution": "Some of these results are doubtful; see the notes after them.", "structure": {"cell": {"a": 4.616, "b": 19.429, "c": 4.543}, "sites": [["Sr", "4c", 0, 0.1084, 0.25], ["Cu", "4c", 0, 0.3244, 0.25], ["Sn", "4c", 0, 0.4566, 0.25], ["Sn", "4c", 0, 0.7496, 0.25]], "relaxed_in": "r²SCAN", "starting_structure": "a measured one from the Crystallography Open Database"}, "values": {"resistivity_300K_microohm_cm": 23, "resistivity_by_axis_300K_microohm_cm": {"a": 19, "b": 88, "c": 16}, "resistivity_rise_300K_percent_per_K": 0.34, "resistivity_77K_microohm_cm": 5.0, "resistivity_of_8nm_wire_along_best_of_three_axes_300K_microohm_cm": 36, "current_weighted_mean_free_path_300K_nm": 9.0, "drude_lifetime_300K_fs": 9.4, "electronic_thermal_conductivity_by_wiedemann_franz_300K_W_per_m_K": 31, "plasma_energy_eV": 4.7, "plasma_energy_by_axis_eV": {"a": 5.6, "b": 2.4, "c": 5.5}, "root_mean_square_fermi_speed_1e6_m_per_s": 0.8, "states_of_both_spins_at_fermi_level_per_eV_per_atom": 0.34, "electron_phonon_coupling_lambda": 0.46, "transport_electron_phonon_coupling": 0.48, "phonon_energy_below_which_half_of_the_transport_coupling_lies_meV": 8.6, "phonon_energy_below_which_half_of_the_resistivity_at_77K_lies_meV": 8.0}, "ground_state": {"method": "r²SCAN", "program": "dft", "energy_above_hull_meV_per_atom": 0, "magnetic_order": "none"}, "notes_on_the_results": {"notes": ["In μΩ cm, the resistivity is 1207 times the transport coupling, λ_tr, over the square of the plasma energy in eV, times 0.99 for how fully 300 K excites the phonons, and times 0.92 for the rest: the current favours the states that scatter least, and the bands change within kT of the Fermi level. The rise with temperature and the value at 77 K are by Ziman's formula, which at 77 K lay 10 to 80% above the full Boltzmann equation in our tests.", "The wire is a square one along c, the best of three directions at right angles, whose walls scatter every electron diffusely. Wires in other directions may differ: in our two tests on cubic metals, they gave up to 7% more in NiAl, and about twice as much in ReO₃.", "The mean free path isn't scaled to the converged plasma energy, and its convergence with the mesh for the Fermi surface wasn't checked. With an eighth of the points on the mesh for the Fermi surface, the resistivity comes out within 1%, and the wire's differs by under 1%. The full mesh's density of states is within 3% of the converged one. The phonons' own mesh wasn't refined. The phonons were calculated directly at none of the wavevectors that would double the primitive cell, so an instability there could be missed."]}, "run_times": {"this_property": ["r²SCAN single point, 2 runs (8 atoms): 8 s (48 k-points) and 22 s (448 k-points) on 4 vCPUs (AMD EPYC).", "r²SCAN relaxation (8 atoms, 196 k-points, 5 steps): 10 s on 16 vCPUs (AMD EPYC).", "r²SCAN DFPT electron–phonon coupling with its ground state, Boltzmann resistivity and Eliashberg equations (8 atoms, 243 k-points, 9-point q-mesh, 4,608-point fine k- and q-mesh): 34 min on 60 vCPUs (Intel Xeon).", "Together these used 35 vCPU-hours."]}}